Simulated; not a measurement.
{"formula": "Sr3ZrTi2O9", "space_group": "P-3m1", "property": "effective masses", "method": {"name": "r²SCAN without spin–orbit coupling or phonons, as the bare bands' conductivity masses, averaged over each edge's carriers at 300 K", "program": "The DFT code and BoltzTraP2 26.3.1", "known_error": "In our tests against HSE06 with spin–orbit coupling, r²SCAN's mean masses were 8% off for the electrons of 12 semiconductors and 13% off for the holes of nine, which were mostly too light."}, "notes": ["A carrier's mass is the harmonic mean over directions.", "The distance to the next band is the least at one k-point, among the states within 0.1 eV of the edge.", "The remaining notes are on the crystal's structure and ground state.", "The gap in r²SCAN is typically 20 to 30% too narrow, by our tests."], "values": {"electron_mass_mₑ": 0.74, "electron_masses_by_direction_mₑ": {"in the ab plane": 0.74, "along c": 0.76}, "electron_density_of_states_mass_mₑ": 2.4, "effective_density_of_conduction_states_at_300_K_per_cm3": 9.1e+19, "conduction_bottom_at": "Γ", "distance_to_the_next_conduction_band_eV": 0.0, "hole_mass_mₑ": 1.9, "hole_density_of_states_mass_mₑ": 4.9, "effective_density_of_valence_states_at_300_K_per_cm3": 2.8e+20, "valence_top_at": "A", "distance_to_the_next_valence_band_eV": 0.0}, "structure": {"cell": {"a": 5.631, "c": 6.918}, "sites": [["Sr", "1a", 0, 0, 0], ["Sr", "2d", "1/3", "2/3", 0.3235], ["Zr", "1b", 0, 0, 0.5], ["Ti", "2d", "1/3", "2/3", 0.8383], ["O", "3e", 0.5, 0, 0], ["O", "6i", 0.1715, 0.8285, 0.6751]], "relaxed_in": "r²SCAN", "starting_structure": "a calculated one from the Alexandria database"}, "ground_state": {"method": "r²SCAN", "program": "dft", "energy_above_hull_meV_per_atom": 21, "magnetic_order": "none"}, "notes_on_the_results": {"notes": ["Three bands meet at the conduction bottom, to within 5 meV."]}, "run_times": {"this_property": ["r²SCAN single point with band energies (15 atoms, 4×4×4 k-mesh, bands at 38 k-points): 13 s on 4 vCPUs (AMD EPYC).", "r²SCAN single point with band energies, 5 runs (15 atoms, 4×4×4 k-mesh): from 9 s (bands at 234 k-points) to 13 s (bands at 320 k-points) on 16 vCPUs (AMD EPYC), summing to 54 s.", "BoltzTraP2, band interpolation and Boltzmann transport (15 atoms, 10 bands, 718 irreducible k-points): 25 s on 4 vCPUs (AMD EPYC).", "Together these used 17 vCPU-minutes."]}}